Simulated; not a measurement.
{"formula": "Hf2CoIr", "space_group": "Fm-3m", "property": "orbital make-up of the electronic states", "method": {"name": "r²SCAN, with Löwdin's projections of the states", "program": "our DFT code", "known_error": "In our tests on 61 crystals, our DFT code and VASP agreed within 0.05 eV on a centre and 1 point on a share nine times in ten, but another choice of orbitals often changes a share by 10 to 60% of itself, and typically moves a centre by 0.1 eV, or by 0.3 for an early metal's d and 0.7 for a metal's p."}, "notes": ["Our DFT code projects the states on free atoms' orbitals, made orthogonal by Löwdin's method, and our own script averages over energy, so counts and shares are approximate.", "A shell's centre is the mean energy of the middle 80% of its filled states, over all its element's atoms, and its marks are the means around their 10% and 90% points. Its count includes its share of the bonds, so a formally empty shell has one too.", "Energies are from the Fermi level, and states are counted down to −12 eV, or −17 for Hf 5d. A shell may have gaps between its marks, so its centre is a mean and needn't be a level. Weight in a distant band can pull a mark far out, and the centre too.", "Densities of states are of both spins, and are converged to about 5%, except beside narrow peaks and in dips. Those at the Fermi level are averaged over about 0.1 eV, so beside a steep edge they take in its tail.", "The rest of the states lies in shells that aren't named, such as most elements' outer s, or in no orbital, as between the atoms. Most metals' empty p shells aren't projected on, so their neighbours' counts and shares take in part of that weight.", "These states are calculated without spin–orbit coupling, which would split Hf 5d and Ir 5d.", "The remaining notes are on the crystal's structure and ground state.", "r²SCAN can give a metal moments that are too large, or that the real one lacks, and can choose the wrong order."], "caution": "The crystal's structure or ground state is in some doubt; see the notes after the results.", "values": {"filled_shells": {"Hf 5d": {"electrons_per_atom": 3.1, "centre_eV": -3.05, "lower_mark_eV": -5.2, "upper_mark_eV": -0.7}, "Co 3d": {"electrons_per_atom": 7.8, "centre_eV": -2.46, "lower_mark_eV": -4.2, "upper_mark_eV": -1.3}, "Ir 5d": {"electrons_per_atom": 7.8, "centre_eV": -3.81, "lower_mark_eV": -5.0, "upper_mark_eV": -2.2}}, "states_at_the_fermi_level_per_eV_per_atom": 0.29, "mean_states_per_eV_per_atom_in_ranges_from_the_fermi_level": {"−1.5 to 0 eV": 0.54, "−0.3 to 0 eV": 0.37, "0 to 0.3 eV": 0.27, "0 to 1.5 eV": 0.82}, "shares_at_the_fermi_level_percent": {"Hf 5d": 49, "Ir 5d": 13, "Co 3d": 10, "the rest": 28}, "states_at_the_fermi_level_per_eV_per_atom_of_its_element": {"Hf 5d": 0.28, "Co 3d": 0.11, "Ir 5d": 0.15}}, "structure": {"cell": {"a": 6.455}, "sites": [["Hf", "8c", 0.25, 0.25, 0.25], ["Co", "4a", 0, 0, 0], ["Ir", "4b", 0.5, 0.5, 0.5]], "relaxed_in": "r²SCAN", "starting_structure": "a calculated one from the Alexandria database"}, "ground_state": {"method": "r²SCAN", "program": "our DFT code", "energy_above_hull_meV_per_atom": 0, "magnetic_order": "antiferromagnetic", "kind_of_order_is_decided_in_this_method": false}, "notes_on_the_results": {"notes": ["Within 1.5 eV of the Fermi level the density of states, per eV and atom and averaged over about 0.1 eV, is highest (1.55) at +1.45 eV. Within 1.5 eV of the Fermi level it is lowest (0.26) at +0.10 eV.", "The remaining notes are on the crystal's structure and ground state.", "The magnetic order is undecided, since the lowest states are too close to rank with confidence."]}, "run_times": {"this_property": ["Our DFT code, r²SCAN single point with density of states (8 atoms, 9×9×9 k-mesh, 17×17×17 k-mesh for the density of states, spin-polarised): 50 s on 16 vCPUs (AMD EPYC)."]}}